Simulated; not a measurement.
{"material": "amorphous SiO₂/largely crystalline HfO₂ with an oxide layer of 75% Ba and 25% Eu", "family": "dipole layers between amorphous silica and largely crystalline hafnia", "design": {"dopant": "Eu", "codopant": "Ba", "share": 75}, "added_cations_1e14_per_cm2": {"Ba": 5.44, "Eu": 1.81}, "method": "Learned potentials made this structure. NEP89 quenched the two films, and PET-MAD relaxed them, and then, with every mass set to 25 u, melted the middle of the stack at 5000 K, held it at 3200 K for 4.5 ps, cooled it to 1400 K in 9 ps and then to 100 K, and relaxed it. r²SCAN in VASP at 420 eV (PAW, Γ point, dipole correction) then relaxed it for up to 12 steps, towards 0.12 eV/Å. Atoms tagged 0 stayed where the potentials put them, and those tagged 2 moved as one body. A threshold shift is the vacuum step of a blank, which is the same stack with a layer of HfO₂, less this stack's. The learned potential is poor for open 4f shells, so it melted Y in place of Eu, and only the DFT relaxation tells the two apart. There Eu is trivalent, with its 4f electrons held in the core, so their levels are left out of the gap. Our DFT code has no PAW file of Eu, Gd or Yb with 4f in the core, so VASP calculated these cells. The undoped ones are our DFT code's.", "check_against_measurements": "This method missed its check: for six elements, differences between mean shifts were 0.32 V off, where 0.25 was allowed and predicting no change gives 0.44. That supports a large change's direction, and not its size. The other quantities are unchecked. No measured shift was compared for Ba. No measured shift was compared for Eu.", "limits": "There is no silicon channel, gate metal or fixed charge, and the layer was put at the interface by hand. The potentials have no explicit long-range electrostatics. PET-MAD's energies favour large dipoles more than r²SCAN's do, so it probably exaggerates differences between layers. The slab's free faces can set its gap. The melt's height is fixed by an assumed volume for each oxide, which the added thickness mostly repeats.", "note": "This is one small glass. Its step scatters from glass to glass by 0.6 to 1.2 V, depending on the layer, so only the mean of many is a prediction. A state's shares are of its weight inside VASP's PAW spheres, and another division would give other shares.", "zero_of_the_shifts": "The blank only adds HfO₂ to HfO₂, which should shift nothing, yet its vacuum step lies 0.26 ± 0.05 V from that of the stack with no layer, for an unknown cause. So the zero of these shifts is unsure by about that much, and those from the blank were mostly more negative than the measured ones.", "threshold_shift_of_all_cells_V": {"mean": -1.198, "standard_error": 0.086, "cells": 127, "mean_from_the_stack_with_no_layer": -0.934}, "r2SCAN": {"vacuum_step_hafnia_less_silica_eV": 1.112, "slab_gap_eV": 3.328, "highest_filled_state_shares": {"O": 0.95, "Si": 0.0, "Hf": 0.05, "Eu": 0.0, "Ba": 0.0}, "lowest_empty_state_shares": {"O": 0.61, "Si": 0.33, "Hf": 0.0, "Eu": 0.01, "Ba": 0.05}, "threshold_shift_V": -3.007, "largest_force_left_eV_per_angstrom": 0.974, "dopants": {"Ba": {"effective_coordination_number": 5.01, "oxygen_bond_angstrom": 2.686, "share_of_its_oxygens_on_Si": 0.83, "share_of_its_oxygens_on_Hf": 0.29}, "Eu": {"effective_coordination_number": 5.28, "oxygen_bond_angstrom": 2.307, "share_of_its_oxygens_on_Si": 0.73, "share_of_its_oxygens_on_Hf": 0.45}}, "Si_O_Si_bridges": 39, "oxygens_on_one_Si": 18, "O_O_bonds": 0}, "structure_from_the_learned_potentials": {"cell_angstrom": [10.5, 10.5, 30.0], "elements": "O O O O Si Si O Si Si Si Si O O Si O O O O Si O O O Si O O O Si Si O Si Si Si Si O O O O Si O O O Si O Si O O O O Si O O O O O O Si Si O Si O O O O O Si O O O O Si O O Hf O O O O O O O O O O O O O O Hf O Hf O Hf O O Hf O O O O O Hf Hf O Hf O O O O O Hf O Hf Hf Hf O Hf O Hf O Hf O O O O O O Hf Hf Hf O Hf O O O Hf Hf Hf O O O O Hf Hf O O Eu Eu O Ba Ba O Ba O O O O Ba Ba Ba O O", "tags": "11100110101111110100100100100100010101110111101110000011010011101010010111211112112221122211221212112121222222211222121212121112221211212112111211111111111111111", "positions_angstrom": [[3.703, 2.775, 12.519], [0.162, 6.423, 13.689], [2.039, 4.614, 13.3], [1.158, 9.436, 7.478], [10.282, 9.322, 8.284], [7.069, 7.822, 16.101], [1.322, 2.027, 13.362], [3.871, 9.848, 6.792], [1.423, 6.04, 12.832], [7.702, 5.45, 6.743], [3.519, 0.309, 9.683], [9.876, 8.938, 14.823], [1.127, 5.954, 11.194], [9.355, 9.868, 16.052], [4.56, 8.794, 13.012], [7.769, 4.567, 13.096], [6.388, 6.367, 6.544], [0.03, 9.592, 17.157], [8.786, 3.986, 9.136], [4.925, 8.612, 6.622], [10.271, 4.498, 9.451], [4.45, 1.598, 9.113], [5.206, 7.167, 7.305], [7.148, 6.405, 17.017], [5.641, 7.363, 8.87], [8.546, 9.056, 5.704], [4.176, 7.227, 12.701], [4.771, 2.083, 7.6], [7.656, 3.997, 6.009], [1.229, 4.704, 10.147], [1.164, 9.407, 5.866], [3.706, 4.853, 8.2], [9.131, 0.048, 6.107], [4.825, 4.918, 9.371], [3.899, 6.18, 7.264], [8.048, 3.56, 10.494], [9.299, 10.493, 7.736], [7.111, 4.265, 11.688], [2.007, 0.53, 10.232], [4.978, 6.165, 13.544], [9.624, 7.906, 7.823], [0.473, 0.161, 10.854], [2.573, 7.213, 13.037], [5.153, 2.44, 13.102], [4.482, 10.267, 10.856], [0.422, 7.996, 5.458], [1.663, 3.414, 11.019], [6.638, 5.686, 10.979], [5.4, 6.267, 10.09], [3.931, 3.467, 7.368], [6.352, 2.299, 7.468], [4.395, 0.877, 6.557], [0.125, 0.099, 5.4], [2.744, 9.601, 5.607], [9.032, 0.851, 15.596], [2.139, 3.144, 12.592], [9.46, 7.758, 6.188], [0.432, 9.915, 12.254], [7.792, 2.586, 6.814], [8.871, 6.288, 5.967], [6.143, 2.938, 11.868], [5.204, 0.793, 13.228], [5.594, 8.445, 15.94], [8.246, 1.367, 5.825], [5.345, 9.99, 12.234], [8.867, 2.793, 8.025], [9.868, 1.317, 10.768], [2.251, 5.004, 8.899], [7.91, 5.144, 8.349], [3.271, 4.569, 17.207], [3.472, 9.816, 8.38], [10.386, 9.425, 9.853], [1.921, 2.495, 19.152], [0.464, 9.503, 20.358], [1.504, 9.531, 24.597], [6.041, 4.164, 18.892], [0.849, 4.292, 18.973], [8.504, 4.246, 18.927], [5.802, 9.587, 20.657], [6.746, 6.033, 24.6], [3.309, 9.565, 20.984], [3.076, 7.807, 19.045], [1.818, 7.781, 22.78], [9.562, 9.536, 24.547], [9.558, 6.04, 24.554], [8.449, 2.56, 20.951], [4.555, 5.175, 16.434], [5.599, 0.783, 24.168], [4.349, 4.29, 22.587], [8.191, 6.037, 23.078], [5.95, 0.836, 18.735], [4.519, 7.894, 20.483], [4.349, 0.784, 22.582], [7.074, 4.285, 22.784], [7.183, 5.971, 19.134], [7.073, 0.785, 22.784], [3.203, 6.034, 20.962], [4.305, 6.043, 24.545], [5.732, 7.93, 18.739], [5.581, 3.052, 14.51], [5.603, 4.285, 24.172], [4.503, 0.725, 20.42], [7.073, 7.785, 22.786], [4.688, 4.304, 20.488], [1.822, 0.783, 22.78], [9.601, 0.785, 22.594], [9.56, 2.535, 24.549], [6.748, 9.535, 24.6], [1.819, 4.287, 22.774], [2.937, 9.533, 23.064], [4.306, 9.536, 24.537], [9.903, 0.757, 20.426], [1.546, 9.556, 18.452], [0.356, 0.783, 24.175], [9.6, 4.287, 22.595], [5.598, 7.784, 24.172], [0.47, 2.509, 20.704], [0.357, 4.284, 24.176], [8.331, 7.768, 19.07], [0.354, 7.782, 24.178], [0.706, 0.973, 18.764], [1.503, 6.03, 24.598], [0.434, 6.048, 20.802], [1.503, 2.537, 24.591], [8.422, 0.778, 19.026], [3.194, 0.735, 18.857], [7.199, 2.509, 19.376], [2.939, 6.035, 23.067], [8.189, 9.535, 23.076], [4.306, 2.536, 24.536], [9.857, 4.27, 20.467], [6.747, 2.534, 24.596], [8.415, 5.971, 20.883], [3.458, 4.617, 18.885], [8.191, 2.534, 23.074], [9.813, 7.778, 20.445], [2.938, 2.536, 23.062], [3.202, 2.592, 20.787], [5.731, 2.478, 20.754], [9.601, 7.782, 22.594], [0.578, 7.545, 18.733], [1.863, 6.073, 19.365], [7.22, 9.534, 19.236], [4.348, 7.783, 22.584], [8.46, 9.528, 20.921], [4.071, 7.519, 17.103], [6.236, 5.196, 14.888], [5.719, 6.084, 20.567], [9.318, 2.026, 13.458], [4.546, 0.935, 16.586], [2.792, 3.025, 17.106], [8.868, 7.946, 12.652], [7.598, 7.141, 14.732], [6.874, 9.746, 11.856], [7.992, 9.064, 16.723], [2.794, 9.294, 16.792], [10.222, 6.695, 16.281], [1.806, 9.822, 14.211], [7.567, 0.77, 9.946], [4.363, 6.978, 11.091], [2.223, 5.858, 17.132]]}, "structure_after_r2SCAN": {"cell_angstrom": [10.5, 10.5, 30.0], "elements": "O O O O Si Si O Si Si Si Si O O Si O O O O Si O O O Si O O O Si Si O Si Si Si Si O O O O Si O O O Si O Si O O O O Si O O O O O O Si Si O Si O O O O O Si O O O O Si O O Hf O O O O O O O O O O O O O O Hf O Hf O Hf O O Hf O O O O O Hf Hf O Hf O O O O O Hf O Hf Hf Hf O Hf O Hf O Hf O O O O O O Hf Hf Hf O Hf O O O Hf Hf Hf O O O O Hf Hf O O Eu Eu O Ba Ba O Ba O O O O Ba Ba Ba O O", "tags": "11100110101111110100100100100100010101110111101110000011010011101010010111211112112221122211221212112121222222211222121212121112221211212112111211111111111111111", "positions_angstrom": [[3.726, 3.182, 12.754], [0.294, 6.861, 13.698], [1.552, 4.537, 13.379], [1.158, 9.436, 7.478], [10.282, 9.322, 8.284], [7.28, 8.085, 15.966], [1.476, 1.869, 13.285], [3.871, 9.848, 6.792], [1.415, 6.095, 12.861], [7.702, 5.45, 6.743], [3.487, 0.335, 9.66], [9.698, 9.922, 14.427], [1.154, 5.971, 11.211], [9.43, 10.329, 16.008], [4.492, 8.847, 12.995], [7.935, 4.523, 13.034], [6.388, 6.367, 6.544], [0.294, 9.76, 16.774], [8.786, 3.986, 9.136], [4.925, 8.612, 6.622], [10.279, 4.473, 9.484], [4.45, 1.598, 9.113], [5.206, 7.167, 7.305], [7.142, 6.705, 16.937], [5.641, 7.363, 8.87], [8.546, 9.056, 5.704], [4.327, 7.23, 12.711], [4.771, 2.083, 7.6], [7.656, 3.997, 6.009], [1.252, 4.713, 10.173], [1.164, 9.407, 5.866], [3.706, 4.853, 8.2], [9.131, 0.048, 6.107], [4.839, 4.918, 9.356], [3.899, 6.18, 7.264], [8.057, 3.496, 10.472], [9.299, 10.493, 7.736], [7.169, 4.26, 11.674], [1.951, 0.614, 10.074], [5.389, 6.326, 13.456], [9.624, 7.906, 7.823], [0.639, 0.008, 10.93], [2.801, 6.922, 13.145], [5.16, 2.572, 13.148], [4.373, 10.299, 10.872], [0.422, 7.996, 5.458], [1.744, 3.433, 11.032], [6.711, 5.654, 10.914], [5.442, 6.248, 10.085], [3.931, 3.467, 7.368], [6.352, 2.299, 7.468], [4.395, 0.877, 6.557], [0.125, 0.099, 5.4], [2.744, 9.601, 5.607], [8.978, 1.378, 16.055], [2.108, 3.176, 12.64], [9.46, 7.758, 6.188], [1.053, 9.492, 12.046], [7.792, 2.586, 6.814], [8.871, 6.288, 5.967], [6.107, 3.012, 11.854], [5.02, 0.92, 13.184], [5.847, 8.737, 15.642], [8.246, 1.367, 5.825], [5.241, 10.081, 12.246], [8.867, 2.793, 8.025], [9.935, 1.042, 11.219], [2.251, 5.004, 8.899], [7.91, 5.144, 8.349], [3.439, 4.773, 17.027], [3.472, 9.816, 8.38], [10.332, 9.453, 9.846], [2.156, 2.637, 18.949], [0.732, 9.71, 20.142], [1.814, 9.759, 24.391], [6.337, 4.358, 18.704], [1.162, 4.492, 18.844], [8.82, 4.492, 18.724], [6.088, 9.848, 20.588], [7.056, 6.26, 24.394], [3.58, 9.805, 20.788], [3.283, 8.04, 18.889], [2.128, 8.008, 22.574], [9.871, 9.764, 24.341], [9.868, 6.268, 24.348], [8.745, 2.806, 20.747], [4.695, 5.321, 16.175], [5.909, 1.011, 23.962], [4.658, 4.518, 22.381], [8.5, 6.264, 22.872], [6.194, 1.059, 18.613], [4.771, 8.182, 20.288], [4.658, 1.011, 22.376], [7.384, 4.513, 22.578], [7.518, 6.114, 18.986], [7.383, 1.012, 22.578], [3.496, 6.242, 20.767], [4.614, 6.271, 24.339], [5.856, 8.49, 18.514], [5.789, 3.061, 14.529], [5.912, 4.512, 23.966], [4.774, 0.966, 20.25], [7.382, 8.012, 22.58], [4.95, 4.548, 20.276], [2.132, 1.011, 22.574], [9.911, 1.012, 22.388], [9.87, 2.762, 24.343], [7.057, 9.762, 24.394], [2.129, 4.515, 22.568], [3.246, 9.76, 22.858], [4.615, 9.763, 24.331], [10.163, 0.949, 20.242], [1.788, 9.754, 18.259], [0.666, 1.01, 23.969], [9.91, 4.515, 22.389], [5.908, 8.012, 23.966], [0.747, 2.677, 20.492], [0.666, 4.511, 23.97], [8.532, 7.963, 18.904], [0.664, 8.009, 23.972], [0.915, 1.138, 18.516], [1.813, 6.257, 24.392], [0.702, 6.28, 20.604], [1.813, 2.764, 24.385], [8.658, 0.969, 18.901], [3.417, 0.904, 18.692], [7.459, 2.704, 19.21], [3.249, 6.262, 22.861], [8.498, 9.762, 22.87], [4.616, 2.763, 24.33], [10.17, 4.471, 20.291], [7.057, 2.762, 24.39], [8.706, 6.167, 20.703], [3.771, 4.942, 18.659], [8.501, 2.762, 22.868], [10.059, 7.997, 20.261], [3.248, 2.764, 22.856], [3.494, 2.837, 20.538], [6.011, 2.721, 20.579], [9.911, 8.009, 22.388], [0.804, 7.78, 18.539], [2.134, 6.302, 19.198], [7.432, 9.772, 19.123], [4.658, 8.011, 22.378], [8.762, 9.721, 20.746], [4.377, 7.7, 16.942], [6.541, 5.28, 14.897], [5.984, 6.366, 20.253], [9.432, 2.1, 13.713], [4.857, 0.989, 16.429], [2.956, 3.229, 16.991], [9.016, 8.296, 12.589], [7.993, 7.318, 14.727], [6.775, 9.862, 11.872], [8.207, 9.303, 16.622], [3.027, 9.464, 16.629], [10.389, 6.978, 16.279], [1.889, 9.923, 14.267], [7.714, 0.811, 10.091], [4.439, 6.982, 11.094], [2.391, 6.061, 16.958]]}, "run_times": ["melt and quench of 2 cells with the learned potential PET-MAD, 64 runs (161 atoms): 1,944 to 5,264 s each on 4 vCPUs (AMD EPYC, Intel Xeon).", "r²SCAN relaxation in VASP, 128 runs (161 atoms): 1,142 to 6,429 s each on 16 vCPUs (AMD EPYC, Intel Xeon).", "HSE06 single point in VASP, 4 runs (161 atoms): 1,401 to 2,580 s each on 16 vCPUs (AMD EPYC)."]}